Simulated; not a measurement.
{"formula": "La3Ti2N6", "space_group": "I4/mmm", "property": "relaxed structure and formation energy", "method": {"name": "r²SCAN", "program": "dft", "known_error": "On compounds other than oxides and halides in our tests, it missed measured formation enthalpies by 0.06 eV per atom and volumes by 1.6% on average. Its competing phases and elements may have used any of our builds. Put on one zero, their energies agreed within 0.13 meV per atom in nine of ten, but about one magnetic run in fifty ended in another state."}, "notes": ["A learned potential took the relaxation's first steps, and DFT finished it. No distortion of lower symmetry was looked for, except any that an order of spins or orbitals brings, so the crystal may be unstable against one.", "The hull is built from a list of measured and predicted phases of these elements, in the same method. Most of those were relaxed by a learned potential and then loosely by DFT, which in a few left the potential's cell as it was.", "In our tests the cohesive energies of 22 transition metals missed by 0.4 eV per atom on average, and a compound carries its elements' errors in proportion.", "The states at the Fermi level are averaged over about 0.1 eV.", "A label such as La1 counts that element's sites, in the structure's order.", "The formation energy is relative to double hcp La, ω-Ti (lower in r²SCAN than its usual form) and N₂ molecules.", "Our list of phases has no other structure of this formula, so none was compared."], "structure": {"cell": {"a": 3.956, "c": 20.449}, "sites": [["La", "2a", 0, 0, 0], ["La", "4e", 0, 0, 0.1822], ["Ti", "4e", 0, 0, 0.3963], ["N", "4e", 0, 0, 0.3038], ["N", "8g", 0, 0.5, 0.0839]], "relaxed_in": "r²SCAN", "before_relaxation": {"source": "a calculated one, made by putting other elements into a structure from the Materials Project or the Crystallography Open Database and relaxing it with the learned potential PET-OMat", "space_group": "I4/mmm", "cell": {"a": 3.979, "c": 20.33}, "sites": [["La", "2a", 0, 0, 0], ["La", "4e", 0, 0, 0.1816], ["Ti", "4e", 0, 0, 0.3969], ["N", "4e", 0, 0, 0.303], ["N", "8g", 0, 0.5, 0.0834]]}}, "values": {"formation_energy_eV_per_atom": -1.632, "energy_above_hull_meV_per_atom": 0, "cohesive_energy_eV_per_atom": 6.17, "band_gap_eV": 0.0, "states_at_fermi_level_per_eV_per_atom": 0.24, "unenhanced_sommerfeld_coefficient_mJ_per_K2_per_mol_of_atoms": 0.56, "density_g_per_cm3": 6.19, "volume_Å3_per_atom": 14.55, "magnetic_order": "none", "list_of_orders": [{"order": "no moments", "energy_meV_per_magnetic_atom": 0}, {"order": "parallel spins (0.2 μB on only half of the N)", "energy_meV_per_magnetic_atom": 3.8}, {"order": "spins opposed in all of the N2–N2 pairs at 3.43 Å (0.2 μB on N)", "energy_meV_per_magnetic_atom": 9.5}], "dimensions_of_bonding": 3, "is_polar": false, "nearest_neighbours_Å": {"Ti–N": 1.89, "La–N": 2.49}, "neighbours": {"La1": "8 N at 2.62 Å, 8 Ti at 3.51 Å and 6 La (2 at 3.73 and 4 at 3.96 Å) [LaN₈ cube]", "La2": "9 N (1 at 2.49, 4 at 2.81 and 4 at 2.82 Å), 4 Ti at 3.23 Å and 9 La (1 at 3.73, 4 at 3.94 and 4 at 3.96 Å)", "Ti": "5 N (1 at 1.89 and 4 at 2.02 Å) and 8 La (4 at 3.23 and 4 at 3.51 Å)", "N1": "1 Ti at 1.89 Å and 5 La (1 at 2.49 and 4 at 2.81 Å)", "N2": "2 Ti at 2.02 Å (157° apart) and 4 La (2 at 2.62 and 2 at 2.82 Å)"}, "shortest_distances_of_other_pairs_Å": {"Ti–Ti": 3.96}, "lowest_mixture_of_other_formulas": [{"formula": "LaTi4N6", "space_group": "Cmcm", "share_of_atoms": 0.5, "formation_energy_eV_per_atom": -1.742, "structure_is_from": "Alexandria"}, {"formula": "LaN", "space_group": "I4mm", "share_of_atoms": 0.364, "formation_energy_eV_per_atom": -1.531, "structure_is_from": "our own calculations"}, {"formula": "LaN2", "space_group": "C2/c", "share_of_atoms": 0.136, "formation_energy_eV_per_atom": -1.047, "structure_is_from": "OQMD"}], "energy_above_that_mixture_meV_per_atom": -62}, "notes_on_the_results": {"notes": ["Through its 8 N, La1 shares faces with 2 La, edges with 4 La and 8 Ti, and corners with 8 La. Through its 9 N, La2 shares faces with 5 La and 4 Ti, edges with 4 La, and corners with 8 La and 1 Ti. Through its 5 N, Ti shares faces with 4 La, edges with 4 La, and corners with 1 La and 4 Ti (Ti–N–Ti 157°).", "The LaN in the mixture lies 12 meV per atom below a measured form, which is in space group Fm-3m (COD 1537959).", "The relaxed crystal is itself among the listed phases, one from Alexandria.", "This is the lowest state found from 15 collinear starts. The list's distances and energies, per magnetic atom, are from rougher runs with fewer k-points, on the structure relaxed from parallel spins. The atoms that count as magnetic here are 1/3 of the N."]}, "run_times": {"relaxation_and_ground_state": ["The learned potential PET-MAD, first guess at the structure, which DFT may not use (11 atoms): 14 s on 4 vCPUs (AMD EPYC).", "r²SCAN single point, 11 runs (11 atoms): from 8 s (243 k-points, light settings) to 38 s (243 k-points, spin-polarised, light settings) on 4 vCPUs (AMD EPYC), summing to 3.0 min.", "r²SCAN single point, 10 runs (spin-polarised): from 17 s (22 atoms, 100 k-points, light settings) to 42 s (11 atoms, 675 k-points) on 16 vCPUs (AMD EPYC), summing to 4.3 min.", "r²SCAN relaxation, 2 runs (11 atoms, 256 k-points, spin-polarised, 8 steps): 23 to 32 s each on 16 vCPUs.", "r²SCAN single point with band energies (11 atoms, 288 k-points, bands at 157 k-points): 10 s on 16 vCPUs (AMD EPYC).", "Together these used 99 vCPU-minutes."]}}